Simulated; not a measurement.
{"formula": "BaNiMo2O8", "space_group": "R-3", "property": "Bader charges", "method": {"name": "r²SCAN+U (U = 2.4 eV on Ni and 2.7 eV on Mo), with Bader's analysis of the density", "program": "our DFT code", "known_error": "In our tests on over 100 crystals, our DFT code's and VASP's mean charges of an element differed by 0.01 e in the median, and by about 0.3 e at most, in perchlorates, where our DFT code's match a calculation with all the electrons."}, "notes": ["A Bader charge is not an oxidation state: in a salt it's usually smaller, and in an alloy it also counts how the atoms share the space.", "Our own script averages the atoms' charges, and gives any maximum of the density on a bond between two like atoms of a non-metal or metalloid to those atoms.", "The remaining notes are on the crystal's structure and ground state.", "In our tests on oxides of divalent Mn or Ni, the gap in r²SCAN with a U was mostly too narrow, by up to 1.8 eV.", "r²SCAN+U can choose the wrong magnetic order, or give one to a crystal that really has none."], "caution": "The crystal's structure or ground state is in some doubt; see the notes after the results.", "values": {"mean_charges_e": {"Ba": 1.68, "Ni": 1.43, "Mo": 2.72, "O": -1.07}, "mean_basin_volumes_Å3": {"Ba": 24.5, "Ni": 8.6, "Mo": 10.6, "O": 14.5}}, "structure": {"cell": {"a": 5.174, "c": 22.037}, "sites": [["Ba", "3a", 0, 0, 0], ["Ni", "3b", 0, 0, 0.5], ["Mo", "6c", 0, 0, 0.2391], ["O", "6c", 0, 0, 0.3192], ["O", "18f", 0.0048, 0.3437, 0.1132]], "relaxed_in": "r²SCAN+U (U = 2.4 eV on Ni and 2.7 eV on Mo)", "starting_structure": "a calculated one from the Alexandria database"}, "ground_state": {"method": "r²SCAN+U", "program": "our DFT code", "energy_above_hull_meV_per_atom": 74, "magnetic_order": "ferromagnetic", "kind_of_order_is_decided_in_this_method": false}, "notes_on_the_results": {"notes": ["The remaining notes are on the crystal's structure and ground state.", "The magnetic order is undecided, since the lowest states are too close to rank with confidence."]}, "run_times": {"this_property": ["Our DFT code, r²SCAN+U single point with Bader charges (12 atoms, 196 k-points, spin-polarised): 49 s on 4 vCPUs (AMD EPYC)."]}}